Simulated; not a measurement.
{"formula": "ZrTiNb2", "space_group": "P4mm", "property": "electric field gradients and quadrupole couplings", "method": {"name": "r²SCAN", "program": "dft", "known_error": "In our tests on 74 crystals, none a known magnet or with a U, 83 quadrupole couplings lay typically 10% from the measured ones, but small ones can be far off, and in four salts with nearly degenerate d orbitals Fe's Mössbauer splittings were mostly 1.6 to 3 times too large."}, "notes": ["The gradients are for atoms at rest. Vzz is the tensor's principal value of largest size. A coupling is the size of eQVzz/h, for the isotope's tabulated quadrupole moment Q (Stone, IAEA, INDC(NDS)-0833, 2021). A site's number counts its element's sites in the structure's order.", "The gradients are those of the magnetic state, whose order, uneven filling of the orbitals or slight distortion can give a site a gradient or an asymmetry that the structure's symmetry forbids. Where it makes a site's atoms differ, the largest is given. An NQR line leaves out the hyperfine field of that order, which would split it."], "caution": "Some of these results are doubtful; see the notes after them.", "values": {"sites": {"Zr": {"Vzz_1e21_V_per_m2": -4.48, "asymmetry": 0.0, "isotope": "91Zr", "quadrupole_coupling_size_MHz": 19.1, "highest_NQR_line_MHz": 5.72}, "Ti": {"Vzz_1e21_V_per_m2": 0.81, "asymmetry": 0.0, "isotope": "49Ti", "quadrupole_coupling_size_MHz": 4.83, "highest_NQR_line_MHz": 1.03}, "Nb1": {"Vzz_1e21_V_per_m2": 5.02, "asymmetry": 0.0, "Vzz_axis": "along c", "isotope": "93Nb", "quadrupole_coupling_size_MHz": 38.8, "highest_NQR_line_MHz": 6.47}, "Nb2": {"Vzz_1e21_V_per_m2": 1.75, "asymmetry": 0.0, "Vzz_axis": "along c (towards a neighbouring Ti)", "isotope": "93Nb", "quadrupole_coupling_size_MHz": 13.5, "highest_NQR_line_MHz": 2.26}}}, "structure": {"cell": {"a": 3.357, "c": 6.828}, "sites": [["Zr", "1a", 0, 0, 0], ["Ti", "1b", 0.5, 0.5, 0.2805], ["Nb", "1a", 0, 0, 0.5073], ["Nb", "1b", 0.5, 0.5, 0.7282]], "relaxed_in": "r²SCAN", "starting_structure": "a calculated one from the Alexandria database"}, "ground_state": {"method": "r²SCAN", "program": "dft", "energy_above_hull_meV_per_atom": 50, "magnetic_order": "antiferromagnetic"}, "notes_on_the_results": {"notes": ["By Löwdin's projections, Nb1's d orbitals hold 4.49 electrons, and dxy + dx²−y² − (dxz + dyz)/2 − dz² is +0.04, with z along the axis of Vzz; Nb2's d orbitals hold 4.43 electrons, and dxy + dx²−y² − (dxz + dyz)/2 − dz² is +0.03, with z along the axis of Vzz. These counts move charge from anions to cations, so they compare only between sites with like neighbours, and to about 0.03 electron. A positive imbalance makes Vzz more positive, but uneven p orbitals, which aren't counted, often outweigh it.", "At Zr and Ti, a coarser mesh of k-points may change the gradient by up to a quarter, or by 0.04 × 10²¹ V/m² where it is small.", "The remaining notes are on the crystal's structure and ground state.", "Only some starts reach its moments, and DFT often gives such a metal moments that the real one lacks, so this one's may not be real."]}, "run_times": {"this_property": ["r²SCAN single point with electric field gradients, 2 runs (8 atoms, spin-polarised): 43 s (1,210 k-points) and 75 s (2,592 k-points) on 16 vCPUs (AMD EPYC).", "r²SCAN single point (8 atoms, 1,568 k-points, spin-polarised): 57 s on 16 vCPUs (AMD EPYC).", "Together these used 47 vCPU-minutes."]}}